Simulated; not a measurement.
{"formula": "Np3HfZr2N6", "space_group": "C2/m", "property": "magnetic ground state among collinear orders", "method": {"name": "r²SCAN", "program": "dft", "known_error": "On compounds of Ce, Yb and the actinides in our tests, it told rightly whether a magnet has a net moment or is an antiferromagnet in 29 of 41, and gave moments to 30 of 43 that have no magnetic order."}, "notes": ["The moments are spins alone, and a site's is that within a sphere whose radius is about 0.4 of its atom's shortest bond.", "A label such as Np1 counts that element's sites, in the structure's order.", "The values with spin–orbit coupling rest on a further run, with no atom moved and the spins started along c. All the others leave it out. A small change in an actinide's spin doesn't show that the coupling matters little.", "A partly filled 5f shell has several states in r²SCAN, and a calculation can end in one that is up to 0.1 eV per atom above the lowest, with another gap and another ranking of the magnetic orders. In our tests, r²SCAN's volumes for metals with moments on uranium, plutonium or americium ran from 6% too small to 15% too large.", "The moments on neptunium are the spins alone, without the orbital moment, which opposes the spin and is usually as large or larger. The real moments on neptunium, and their order, may be quite different, and in many such metals they vanish.", "DFT can miss strong correlation in the 5f bands of neptunium, so the real states at the Fermi level may be quite different.", "r²SCAN can give a metal moments that are too large, or that the real one lacks, and can choose the wrong order."], "caution": "Some of these results are doubtful; see the notes after them.", "structure": {"cell": {"a": 5.764, "b": 9.986, "c": 5.895, "beta": 109}, "sites": [["Np", "2a", 0, 0, 0], ["Np", "4g", 0, 0.3321, 0], ["Hf", "2d", 0, 0.5, 0.5], ["Zr", "4h", 0, 0.1665, 0.5], ["N", "4i", 0.2473, 0, 0.7244], ["N", "8j", 0.2381, 0.3361, 0.7232]], "relaxed_in": "r²SCAN", "starting_structure": "a calculated one from the Alexandria database"}, "values": {"magnetic_order": "antiferromagnetic", "kind_of_order_is_decided_in_this_method": true, "net_moment_μB_per_formula_unit": 0.0, "site_moments_μB": {"Np1": [3.0, -3.0], "Np2": [2.99, -2.99], "N1": [0.07, -0.07], "N2": [0.07, -0.07]}, "with_spin_orbit": {"sizes_of_spin_moments_μB": {"Np": 2.73}}, "without_it_on_the_same_k_points": {"sizes_of_spin_moments_μB": {"Np": 2.98}}, "list_of_orders": [{"order": "the ground state's order (spins opposed in none of the Np1–Np2 pairs at 3.30 Å, none of the Np2–Np2 pairs at 3.30 Å, all at 5.93 Å and all of the Np1–Np1 pairs at 5.95 Å)", "energy_meV_per_magnetic_atom": -17.3}, {"order": "spins opposed in none of the Np1–Np2 pairs at 3.30 Å, half of the Np2–Np2 pairs at 3.30 Å, half at 5.93 Å and all of the Np1–Np1 pairs at 5.95 Å", "energy_meV_per_magnetic_atom": -9.6}, {"order": "spins opposed in half of the Np1–Np2 pairs at 3.30 Å, none of the Np2–Np2 pairs at 3.30 Å, all at 5.93 Å and all of the Np1–Np1 pairs at 5.95 Å", "energy_meV_per_magnetic_atom": -8.8}, {"order": "spins opposed in all of the Np1–Np2 pairs at 3.30 Å, all of the Np2–Np2 pairs at 3.30 Å, none at 5.93 Å and all of the Np1–Np1 pairs at 5.95 Å", "energy_meV_per_magnetic_atom": -6.6}, {"order": "parallel spins", "energy_meV_per_magnetic_atom": 0}]}, "ground_state": {"method": "r²SCAN", "program": "dft", "energy_above_hull_meV_per_atom": 0}, "notes_on_the_results": {"notes": ["By their coarse meshes of k-points, the list's energies can be several meV off.", "Spins are parallel out to 5.76 Å, and opposed in all of the Np2–Np2 pairs at 5.89 Å and in all of the Np1–Np1 pairs at 5.90 Å. The spins form alternating (001) layers, 5.6 Å apart.", "This is the lowest state found from 15 collinear starts. The list's distances and energies, per Np, are from rougher runs with fewer k-points, on the structure relaxed from parallel spins. With the two compared states relaxed and with the full k-points, this state lies 20 meV per Np below parallel spins. The list leaves out further states, from −7.9 up."]}}